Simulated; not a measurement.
{"series": "H₂O splitting across the bonds of hydrogenated amorphous silicon, with 10% H", "what_changes": "the bond", "about": "These values are gathered from the members' own records, and the series may have further members that aren't given here. A pair of members is compared in the methods that have both. The methods disagree on it if two put it in opposite orders, each by more than any stated margin, and it's otherwise too close to tell if one is within that margin. Signs are counted likewise. A percentage is null where the mean size is within the margin. Agreement between methods doesn't show that they're right.", "quantities": [{"quantity": "the lowest top over the free gas, in eV", "methods_and_checks": ["Plane-wave PAW DFT in VASP 6.6.1, at Γ, in periodic amorphous cells with no surface, which a learned potential quenched or annealed and DFT relaxed. The learned potential PET-MAD searched the bonds, and r²SCAN+rVV10 repeated a few. The other methods are single points at its structures. A molecule H–Y splits across a bond M–X, to give M–Y and X–H. It reacts, with no second one to help it, and energies have no zero-point term. A top is a path's highest saddle, and its barrier counts from the lowest minimum found before it, inside the film. A lowest value is among the few bonds that DFT repeated, and a typical one is a mean over about three near the potential's median. Energies over the free gas include the strain of making room in a cell of fixed volume, which a surface would spare, and which can outweigh the bonds' own energies in a dense film or for a large molecule. At a metal, Y usually ends among several cations, of which M is only one and needn't be the nearest, so a film's different bonds can give much the same products. In a silicate X may have no second Si, so that the reaction there cuts no bridge between two Si. These reactions missed our thin check against measurements: the lowest energies of reaction were about 1.1 eV (530%) too low, the measured ones lay between our lowest and typical ones, and one of three orders was wrong. In small molecules all four functionals put such tops about 0.2 eV (15%) under CCSD(T)'s, so their agreement doesn't bound the error. A typical value is also unsure by about 0.2 eV (11 to 27%), from the choice of bonds. In films with a metal, a harder search moved values by up to 0.4 eV (about half their size), and a large molecule's typical ones by far more."], "members": [{"member": "Si–H", "r²SCAN+rVV10": 1.11, "r²SCAN": 1.33, "rev-vdW-DF2": 1.06, "PBE0-D3(BJ)": 1.25}, {"member": "Si–Si", "r²SCAN+rVV10": 0.61, "r²SCAN": 0.79, "rev-vdW-DF2": 0.71, "PBE0-D3(BJ)": 0.49}], "agreement": {"margin": 0.1, "all methods": {"on_each_member's_sign": {"agree": 2, "disagree": 0}, "on_each_pair's_order": {"agree": 1, "disagree": 0}}, "r²SCAN against r²SCAN+rVV10": {"on_each_member's_sign": {"agree": 2, "disagree": 0}, "on_each_pair's_order": {"agree": 1, "disagree": 0}, "mean_difference": 0.2, "mean_absolute_difference_as_percent_of_the_mean_size": 23.3, "mean_absolute_difference_in_changes_between_members_as_percent_of_their_mean_size": 8.0}, "rev-vdW-DF2 against r²SCAN+rVV10": {"on_each_member's_sign": {"agree": 2, "disagree": 0}, "on_each_pair's_order": {"agree": 1, "disagree": 0}, "mean_difference": 0.025, "mean_absolute_difference_as_percent_of_the_mean_size": 8.7, "mean_absolute_difference_in_changes_between_members_as_percent_of_their_mean_size": 30.0}, "PBE0-D3(BJ) against r²SCAN+rVV10": {"on_each_member's_sign": {"agree": 2, "disagree": 0}, "on_each_pair's_order": {"agree": 1, "disagree": 0}, "mean_difference": 0.01, "mean_absolute_difference_as_percent_of_the_mean_size": 15.1, "mean_absolute_difference_in_changes_between_members_as_percent_of_their_mean_size": 52.0}}}, {"quantity": "the barrier at the bond with the lowest top, in eV", "methods_and_checks": ["Plane-wave PAW DFT in VASP 6.6.1, at Γ, in periodic amorphous cells with no surface, which a learned potential quenched or annealed and DFT relaxed. The learned potential PET-MAD searched the bonds, and r²SCAN+rVV10 repeated a few. The other methods are single points at its structures. A molecule H–Y splits across a bond M–X, to give M–Y and X–H. It reacts, with no second one to help it, and energies have no zero-point term. A top is a path's highest saddle, and its barrier counts from the lowest minimum found before it, inside the film. A lowest value is among the few bonds that DFT repeated, and a typical one is a mean over about three near the potential's median. Energies over the free gas include the strain of making room in a cell of fixed volume, which a surface would spare, and which can outweigh the bonds' own energies in a dense film or for a large molecule. At a metal, Y usually ends among several cations, of which M is only one and needn't be the nearest, so a film's different bonds can give much the same products. In a silicate X may have no second Si, so that the reaction there cuts no bridge between two Si. These reactions missed our thin check against measurements: the lowest energies of reaction were about 1.1 eV (530%) too low, the measured ones lay between our lowest and typical ones, and one of three orders was wrong. In small molecules all four functionals put such tops about 0.2 eV (15%) under CCSD(T)'s, so their agreement doesn't bound the error. A typical value is also unsure by about 0.2 eV (11 to 27%), from the choice of bonds. In films with a metal, a harder search moved values by up to 0.4 eV (about half their size), and a large molecule's typical ones by far more."], "members": [{"member": "Si–H", "r²SCAN+rVV10": 1.61, "r²SCAN": 1.63, "rev-vdW-DF2": 1.54, "PBE0-D3(BJ)": 1.69}, {"member": "Si–Si", "r²SCAN+rVV10": 1.11, "r²SCAN": 1.09, "rev-vdW-DF2": 1.19, "PBE0-D3(BJ)": 0.93}], "agreement": {"margin": 0.1, "all methods": {"on_each_member's_sign": {"agree": 2, "disagree": 0}, "on_each_pair's_order": {"agree": 1, "disagree": 0}}, "r²SCAN against r²SCAN+rVV10": {"on_each_member's_sign": {"agree": 2, "disagree": 0}, "on_each_pair's_order": {"agree": 1, "disagree": 0}, "mean_difference": 0.0, "mean_absolute_difference_as_percent_of_the_mean_size": 1.5, "mean_absolute_difference_in_changes_between_members_as_percent_of_their_mean_size": 8.0}, "rev-vdW-DF2 against r²SCAN+rVV10": {"on_each_member's_sign": {"agree": 2, "disagree": 0}, "on_each_pair's_order": {"agree": 1, "disagree": 0}, "mean_difference": 0.005, "mean_absolute_difference_as_percent_of_the_mean_size": 5.5, "mean_absolute_difference_in_changes_between_members_as_percent_of_their_mean_size": 30.0}, "PBE0-D3(BJ) against r²SCAN+rVV10": {"on_each_member's_sign": {"agree": 2, "disagree": 0}, "on_each_pair's_order": {"agree": 1, "disagree": 0}, "mean_difference": -0.05, "mean_absolute_difference_as_percent_of_the_mean_size": 9.6, "mean_absolute_difference_in_changes_between_members_as_percent_of_their_mean_size": 52.0}}}, {"quantity": "the lowest energy of reaction, in eV", "methods_and_checks": ["Plane-wave PAW DFT in VASP 6.6.1, at Γ, in periodic amorphous cells with no surface, which a learned potential quenched or annealed and DFT relaxed. The learned potential PET-MAD searched the bonds, and r²SCAN+rVV10 repeated a few. The other methods are single points at its structures. A molecule H–Y splits across a bond M–X, to give M–Y and X–H. It reacts, with no second one to help it, and energies have no zero-point term. A top is a path's highest saddle, and its barrier counts from the lowest minimum found before it, inside the film. A lowest value is among the few bonds that DFT repeated, and a typical one is a mean over about three near the potential's median. Energies over the free gas include the strain of making room in a cell of fixed volume, which a surface would spare, and which can outweigh the bonds' own energies in a dense film or for a large molecule. At a metal, Y usually ends among several cations, of which M is only one and needn't be the nearest, so a film's different bonds can give much the same products. In a silicate X may have no second Si, so that the reaction there cuts no bridge between two Si. These reactions missed our thin check against measurements: the lowest energies of reaction were about 1.1 eV (530%) too low, the measured ones lay between our lowest and typical ones, and one of three orders was wrong. In small molecules all four functionals put such tops about 0.2 eV (15%) under CCSD(T)'s, so their agreement doesn't bound the error. A typical value is also unsure by about 0.2 eV (11 to 27%), from the choice of bonds. In films with a metal, a harder search moved values by up to 0.4 eV (about half their size), and a large molecule's typical ones by far more."], "members": [{"member": "Si–H", "r²SCAN+rVV10": -0.78, "r²SCAN": -0.68, "rev-vdW-DF2": -0.74, "PBE0-D3(BJ)": -0.62}, {"member": "Si–Si", "r²SCAN+rVV10": -1.88, "r²SCAN": -1.7, "rev-vdW-DF2": -1.67, "PBE0-D3(BJ)": -1.86}], "agreement": {"margin": 0.1, "all methods": {"on_each_member's_sign": {"agree": 2, "disagree": 0}, "on_each_pair's_order": {"agree": 1, "disagree": 0}}, "r²SCAN against r²SCAN+rVV10": {"on_each_member's_sign": {"agree": 2, "disagree": 0}, "on_each_pair's_order": {"agree": 1, "disagree": 0}, "mean_difference": 0.14, "mean_absolute_difference_as_percent_of_the_mean_size": 10.5, "mean_absolute_difference_in_changes_between_members_as_percent_of_their_mean_size": 7.3}, "rev-vdW-DF2 against r²SCAN+rVV10": {"on_each_member's_sign": {"agree": 2, "disagree": 0}, "on_each_pair's_order": {"agree": 1, "disagree": 0}, "mean_difference": 0.125, "mean_absolute_difference_as_percent_of_the_mean_size": 9.4, "mean_absolute_difference_in_changes_between_members_as_percent_of_their_mean_size": 15.5}, "PBE0-D3(BJ) against r²SCAN+rVV10": {"on_each_member's_sign": {"agree": 2, "disagree": 0}, "on_each_pair's_order": {"agree": 1, "disagree": 0}, "mean_difference": 0.09, "mean_absolute_difference_as_percent_of_the_mean_size": 6.8, "mean_absolute_difference_in_changes_between_members_as_percent_of_their_mean_size": 12.7}}}, {"quantity": "a typical top over the free gas, in eV", "methods_and_checks": ["Plane-wave PAW DFT in VASP 6.6.1, at Γ, in periodic amorphous cells with no surface, which a learned potential quenched or annealed and DFT relaxed. The learned potential PET-MAD searched the bonds, and r²SCAN+rVV10 repeated a few. The other methods are single points at its structures. A molecule H–Y splits across a bond M–X, to give M–Y and X–H. It reacts, with no second one to help it, and energies have no zero-point term. A top is a path's highest saddle, and its barrier counts from the lowest minimum found before it, inside the film. A lowest value is among the few bonds that DFT repeated, and a typical one is a mean over about three near the potential's median. Energies over the free gas include the strain of making room in a cell of fixed volume, which a surface would spare, and which can outweigh the bonds' own energies in a dense film or for a large molecule. At a metal, Y usually ends among several cations, of which M is only one and needn't be the nearest, so a film's different bonds can give much the same products. In a silicate X may have no second Si, so that the reaction there cuts no bridge between two Si. These reactions missed our thin check against measurements: the lowest energies of reaction were about 1.1 eV (530%) too low, the measured ones lay between our lowest and typical ones, and one of three orders was wrong. In small molecules all four functionals put such tops about 0.2 eV (15%) under CCSD(T)'s, so their agreement doesn't bound the error. A typical value is also unsure by about 0.2 eV (11 to 27%), from the choice of bonds. In films with a metal, a harder search moved values by up to 0.4 eV (about half their size), and a large molecule's typical ones by far more."], "members": [{"member": "Si–H", "note": "It's over 3 bonds.", "r²SCAN+rVV10": 1.47, "r²SCAN": 1.67, "rev-vdW-DF2": 1.48, "PBE0-D3(BJ)": 1.54}, {"member": "Si–Si", "note": "It's over 3 bonds. The potential found a path of this reaction's own at only 10 of 24 random bonds. A doubt at one of them: The path's stretches weren't all joined by saddles' own descents, so it may have a further hump. A doubt at one of them: The path's stretches weren't all joined by saddles' own descents, so it may have a further hump.", "r²SCAN+rVV10": 2.21, "r²SCAN": 2.43, "rev-vdW-DF2": 2.07, "PBE0-D3(BJ)": 2.23}], "agreement": {"margin": 0.1, "all methods": {"on_each_member's_sign": {"agree": 2, "disagree": 0}, "on_each_pair's_order": {"agree": 1, "disagree": 0}}, "r²SCAN against r²SCAN+rVV10": {"on_each_member's_sign": {"agree": 2, "disagree": 0}, "on_each_pair's_order": {"agree": 1, "disagree": 0}, "mean_difference": 0.21, "mean_absolute_difference_as_percent_of_the_mean_size": 11.4, "mean_absolute_difference_in_changes_between_members_as_percent_of_their_mean_size": 2.7}, "rev-vdW-DF2 against r²SCAN+rVV10": {"on_each_member's_sign": {"agree": 2, "disagree": 0}, "on_each_pair's_order": {"agree": 1, "disagree": 0}, "mean_difference": -0.065, "mean_absolute_difference_as_percent_of_the_mean_size": 4.1, "mean_absolute_difference_in_changes_between_members_as_percent_of_their_mean_size": 20.3}, "PBE0-D3(BJ) against r²SCAN+rVV10": {"on_each_member's_sign": {"agree": 2, "disagree": 0}, "on_each_pair's_order": {"agree": 1, "disagree": 0}, "mean_difference": 0.045, "mean_absolute_difference_as_percent_of_the_mean_size": 2.4, "mean_absolute_difference_in_changes_between_members_as_percent_of_their_mean_size": 6.8}}}, {"quantity": "a typical barrier, in eV", "methods_and_checks": ["Plane-wave PAW DFT in VASP 6.6.1, at Γ, in periodic amorphous cells with no surface, which a learned potential quenched or annealed and DFT relaxed. The learned potential PET-MAD searched the bonds, and r²SCAN+rVV10 repeated a few. The other methods are single points at its structures. A molecule H–Y splits across a bond M–X, to give M–Y and X–H. It reacts, with no second one to help it, and energies have no zero-point term. A top is a path's highest saddle, and its barrier counts from the lowest minimum found before it, inside the film. A lowest value is among the few bonds that DFT repeated, and a typical one is a mean over about three near the potential's median. Energies over the free gas include the strain of making room in a cell of fixed volume, which a surface would spare, and which can outweigh the bonds' own energies in a dense film or for a large molecule. At a metal, Y usually ends among several cations, of which M is only one and needn't be the nearest, so a film's different bonds can give much the same products. In a silicate X may have no second Si, so that the reaction there cuts no bridge between two Si. These reactions missed our thin check against measurements: the lowest energies of reaction were about 1.1 eV (530%) too low, the measured ones lay between our lowest and typical ones, and one of three orders was wrong. In small molecules all four functionals put such tops about 0.2 eV (15%) under CCSD(T)'s, so their agreement doesn't bound the error. A typical value is also unsure by about 0.2 eV (11 to 27%), from the choice of bonds. In films with a metal, a harder search moved values by up to 0.4 eV (about half their size), and a large molecule's typical ones by far more."], "members": [{"member": "Si–H", "note": "It's over 3 bonds.", "r²SCAN+rVV10": 1.16, "r²SCAN": 1.17, "rev-vdW-DF2": 1.12, "PBE0-D3(BJ)": 1.25}, {"member": "Si–Si", "note": "It's over 3 bonds. The potential found a path of this reaction's own at only 10 of 24 random bonds. A doubt at one of them: The path's stretches weren't all joined by saddles' own descents, so it may have a further hump. A doubt at one of them: The path's stretches weren't all joined by saddles' own descents, so it may have a further hump.", "r²SCAN+rVV10": 1.02, "r²SCAN": 1.02, "rev-vdW-DF2": 0.94, "PBE0-D3(BJ)": 1.13}], "agreement": {"margin": 0.1, "all methods": {"on_each_member's_sign": {"agree": 2, "disagree": 0}, "on_each_pair's_order": {"agree": 1, "disagree": 0}}, "r²SCAN against r²SCAN+rVV10": {"on_each_member's_sign": {"agree": 2, "disagree": 0}, "on_each_pair's_order": {"agree": 1, "disagree": 0}, "mean_difference": 0.005, "mean_absolute_difference_as_percent_of_the_mean_size": 0.5, "mean_absolute_difference_in_changes_between_members_as_percent_of_their_mean_size": 7.1}, "rev-vdW-DF2 against r²SCAN+rVV10": {"on_each_member's_sign": {"agree": 2, "disagree": 0}, "on_each_pair's_order": {"agree": 1, "disagree": 0}, "mean_difference": -0.06, "mean_absolute_difference_as_percent_of_the_mean_size": 5.5, "mean_absolute_difference_in_changes_between_members_as_percent_of_their_mean_size": 28.6}, "PBE0-D3(BJ) against r²SCAN+rVV10": {"on_each_member's_sign": {"agree": 2, "disagree": 0}, "on_each_pair's_order": {"agree": 1, "disagree": 0}, "mean_difference": 0.1, "mean_absolute_difference_as_percent_of_the_mean_size": 9.2, "mean_absolute_difference_in_changes_between_members_as_percent_of_their_mean_size": 14.3}}}, {"quantity": "a typical energy of reaction, in eV", "methods_and_checks": ["Plane-wave PAW DFT in VASP 6.6.1, at Γ, in periodic amorphous cells with no surface, which a learned potential quenched or annealed and DFT relaxed. The learned potential PET-MAD searched the bonds, and r²SCAN+rVV10 repeated a few. The other methods are single points at its structures. A molecule H–Y splits across a bond M–X, to give M–Y and X–H. It reacts, with no second one to help it, and energies have no zero-point term. A top is a path's highest saddle, and its barrier counts from the lowest minimum found before it, inside the film. A lowest value is among the few bonds that DFT repeated, and a typical one is a mean over about three near the potential's median. Energies over the free gas include the strain of making room in a cell of fixed volume, which a surface would spare, and which can outweigh the bonds' own energies in a dense film or for a large molecule. At a metal, Y usually ends among several cations, of which M is only one and needn't be the nearest, so a film's different bonds can give much the same products. In a silicate X may have no second Si, so that the reaction there cuts no bridge between two Si. These reactions missed our thin check against measurements: the lowest energies of reaction were about 1.1 eV (530%) too low, the measured ones lay between our lowest and typical ones, and one of three orders was wrong. In small molecules all four functionals put such tops about 0.2 eV (15%) under CCSD(T)'s, so their agreement doesn't bound the error. A typical value is also unsure by about 0.2 eV (11 to 27%), from the choice of bonds. In films with a metal, a harder search moved values by up to 0.4 eV (about half their size), and a large molecule's typical ones by far more."], "members": [{"member": "Si–H", "note": "It's over 3 bonds.", "r²SCAN+rVV10": -0.6, "r²SCAN": -0.5, "rev-vdW-DF2": -0.54, "PBE0-D3(BJ)": -0.44}, {"member": "Si–Si", "note": "It's over 3 bonds. The potential found a path of this reaction's own at only 10 of 24 random bonds.", "r²SCAN+rVV10": 0.72, "r²SCAN": 0.92, "rev-vdW-DF2": 0.72, "PBE0-D3(BJ)": 0.76}], "agreement": {"margin": 0.1, "all methods": {"on_each_member's_sign": {"agree": 2, "disagree": 0}, "on_each_pair's_order": {"agree": 1, "disagree": 0}}, "r²SCAN against r²SCAN+rVV10": {"on_each_member's_sign": {"agree": 2, "disagree": 0}, "on_each_pair's_order": {"agree": 1, "disagree": 0}, "mean_difference": 0.15, "mean_absolute_difference_as_percent_of_the_mean_size": 22.7, "mean_absolute_difference_in_changes_between_members_as_percent_of_their_mean_size": 7.6}, "rev-vdW-DF2 against r²SCAN+rVV10": {"on_each_member's_sign": {"agree": 2, "disagree": 0}, "on_each_pair's_order": {"agree": 1, "disagree": 0}, "mean_difference": 0.03, "mean_absolute_difference_as_percent_of_the_mean_size": 4.5, "mean_absolute_difference_in_changes_between_members_as_percent_of_their_mean_size": 4.5}, "PBE0-D3(BJ) against r²SCAN+rVV10": {"on_each_member's_sign": {"agree": 2, "disagree": 0}, "on_each_pair's_order": {"agree": 1, "disagree": 0}, "mean_difference": 0.1, "mean_absolute_difference_as_percent_of_the_mean_size": 15.2, "mean_absolute_difference_in_changes_between_members_as_percent_of_their_mean_size": 9.1}}}]}